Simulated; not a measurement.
{"formula": "Fr2TaOCl5", "space_group": "I4mm", "property": "refractive index and optical absorption", "method": {"name": "r²SCAN+rVV10 by independent particles, moved to HSE06's gap, without excitons, local fields, phonons or spin–orbit coupling", "program": "dft", "known_error": "In our tests on 54 crystals with direct gaps over 1.2 eV, it missed the refractive index measured below the gap by 3% on average, while Abbe numbers were about a quarter too high, and absorption near the edge was often only half the measured."}, "notes": ["The onsets share the error of HSE06's gap. In our tests on 35 oxides of early transition metals to which it gave over 4 eV, HSE06's gap was always wider than the measured one, mostly an edge of absorption, by 1.0 eV on average.", "The remaining notes are on the crystal's structure and ground state.", "Nearly all the compounds of Fr from which the hull is built are copies of like elements' compounds, so a missing competing phase is likelier than usual.", "The gap of a halide in r²SCAN+rVV10 is typically 25 to 35% too narrow, by our tests."], "caution": "Some of these results are doubtful; see the notes after them.", "structure": {"cell": {"a": 7.059, "c": 10.868}, "sites": [["Fr", "4b", 0, 0.5, 0], ["Ta", "2a", 0, 0, 0.2298], ["O", "2a", 0, 0, 0.0697], ["Cl", "2a", 0, 0, 0.4729], ["Cl", "8c", 0.2403, 0.2403, 0.2504]], "relaxed_in": "r²SCAN+rVV10", "starting_structure": "a guess, made by putting other elements into another crystal's structure, with its cell estimated from like compounds, by learned potentials and a fit to DFT's volumes"}, "values": {"refractive_index_at_long_wavelengths": 1.79, "electronic_permittivity": 3.19, "refractive_index_at_589_nm": 1.82, "refractive_index_at_589_nm_by_polarisation": {"across c": 1.83, "along c": 1.81}, "birefringence_at_long_wavelengths": 0.011, "birefringence_at_589_nm": 0.019, "abbe_number": 32, "onset_of_direct_absorption_at_1_per_μm_eV": 4.36, "onset_above_band_gap_eV": 0.3, "onset_of_direct_absorption_at_10_per_μm_eV": 4.9, "direct_absorption_at_589_nm_per_μm": 0, "efficiency_of_an_ideal_solar_cell_0.5_μm_thick_by_direct_absorption_percent": 0.0}, "ground_state": {"method": "r²SCAN+rVV10", "program": "dft", "energy_above_hull_meV_per_atom": 0, "magnetic_order": "none"}, "notes_on_the_results": {"notes": ["Every transition is moved up by 0.95 eV, which makes the least direct gap 4.13 eV, as in HSE06. The band gap in HSE06 is 4.06 eV, and without phonons nothing is absorbed between the two.", "The transition across r²SCAN+rVV10's least direct gap, at Γ, is weak: its Kane energy 2|p|²/m is 0.04 eV, as a mean over polarisations (0.06 across c and 0.00 along c). That is summed over the 2 transitions within about 0.03 eV of the lowest. The first transition at that point whose mean Kane energy is 1 eV or more lies 0.91 eV higher.", "Some polarisation reaches 1 per μm at 4.29 eV, and at 5.69 eV all of them do, a spread of 1.40 eV. By axis, it is first reached at 4.29 eV across c and 5.69 eV along c. In between, the strongest absorption falls back to 0.85 per μm, at 4.50 eV.", "Up to 11 eV, the mean ε₂, smoothed by 0.1 eV, has 5 peaks, of which the lowest in energy and the most prominent are 2.5 at 5.1 eV, 1.3 at 5.9 eV, 3.6 at 6.8 eV and 3.8 at 10.4 eV.", "Spin–orbit coupling, which is left out, narrows the least direct gap by 0.08 eV, and may move the onsets by as much."]}, "run_times": {"this_property": ["HSE06 single point with band energies (9 atoms, 3×3×3 k-mesh, bands at 6 k-points): 10 s on 16 vCPUs (AMD EPYC).", "r²SCAN+rVV10 single point with independent-particle optics, 2 runs (9 atoms, 75 k-points): 42 s (1 k-point for the optics, 26 empty bands) and 3.9 min (53 empty bands, k·p interpolation between the k-points) on 4 vCPUs (Intel Xeon).", "Together these used 21 vCPU-minutes."]}}